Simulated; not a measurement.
{"formula": "Ag2BiGeSe4", "space_group": "Pmn2_1", "property": "orbital make-up of the electronic states", "method": {"name": "r²SCAN+rVV10, with Löwdin's projections of the states", "program": "our DFT code", "known_error": "In our tests on 61 crystals, our DFT code and VASP agreed within 0.05 eV on a centre and 1 point on a share nine times in ten, but another choice of orbitals often changes a share by 10 to 60% of itself, and typically moves a centre by 0.1 eV, or by 0.3 for an early metal's d and 0.7 for a metal's p."}, "notes": ["Our DFT code projects the states on free atoms' orbitals, made orthogonal by Löwdin's method, and our own script averages over energy, so counts and shares are approximate.", "A shell's centre is the mean energy of the middle 80% of its filled states, over all its element's atoms, and its marks are the means around their 10% and 90% points. Its count includes its share of the bonds, so a formally empty shell has one too.", "Energies are from the Fermi level, and states are counted down to −12 eV, or −17 for Bi 6s, Bi 6p, Ge 4s, Ge 4p and Se 4p. A shell may have gaps between its marks, so its centre is a mean and needn't be a level. Weight in a distant band can pull a mark far out, and the centre too.", "Densities of states are of both spins, and are converged to about 5%, except beside narrow peaks and in dips. Those at the Fermi level are averaged over about 0.1 eV, so beside a steep edge they take in its tail.", "The rest of the states lies in shells that aren't named, such as most elements' outer s, or in no orbital, as between the atoms. Most metals' empty p shells aren't projected on, so their neighbours' counts and shares take in part of that weight.", "These states are calculated without spin–orbit coupling, which would split Bi 6p and Se 4p."], "caution": "The crystal's structure or ground state is in some doubt; see the notes after the results.", "values": {"filled_shells": {"Ag 4d": {"electrons_per_atom": 9.8, "centre_eV": -4.48, "lower_mark_eV": -5.5, "upper_mark_eV": -2.8}, "Bi 6s": {"electrons_per_atom": 2.0, "centre_eV": -11.29, "lower_mark_eV": -13.6, "upper_mark_eV": -6.6}, "Bi 6p": {"electrons_per_atom": 2.6, "centre_eV": -3.6, "lower_mark_eV": null, "upper_mark_eV": -0.4}, "Ge 4s": {"electrons_per_atom": 1.4, "centre_eV": -10.28, "lower_mark_eV": -15.3, "upper_mark_eV": -5.1}, "Ge 4p": {"electrons_per_atom": 2.2, "centre_eV": null, "lower_mark_eV": null, "upper_mark_eV": -2.5}, "Se 4p": {"electrons_per_atom": 4.5, "centre_eV": -3.82, "lower_mark_eV": -6.6, "upper_mark_eV": -1.6}}, "states_at_the_fermi_level_per_eV_per_atom": 0.23, "mean_states_per_eV_per_atom_in_ranges_from_the_fermi_level": {"−1.5 to 0 eV": 0.24, "−0.3 to 0 eV": 0.19, "0 to 0.3 eV": 0.27, "0 to 1.5 eV": 0.33}, "shares_at_the_fermi_level_percent": {"Bi 6p": 42, "Se 4p": 34, "Ge 4s": 8, "Ge 4p": 4, "Ag 4d": 2, "Bi 6s": 1, "the rest": 10}, "states_at_the_fermi_level_per_eV_per_atom_of_its_element": {"Ag 4d": 0.019, "Bi 6s": 0.014, "Bi 6p": 0.77, "Ge 4s": 0.14, "Ge 4p": 0.083, "Se 4p": 0.15}}, "structure": {"cell": {"a": 9.529, "b": 6.471, "c": 6.599}, "sites": [["Ag", "4b", 0.2408, 0.1015, 0], ["Bi", "2a", 0, 0.6732, -0.0491], ["Ge", "2a", 0, 0.3809, 0.4549], ["Se", "2a", 0, 0.2743, 0.1029], ["Se", "2a", 0, 0.7491, 0.4614], ["Se", "4b", 0.2157, 0.2779, 0.6131]], "relaxed_in": "r²SCAN+rVV10", "starting_structure": "a calculated one from the Alexandria database"}, "ground_state": {"method": "r²SCAN+rVV10", "program": "our DFT code", "energy_above_hull_meV_per_atom": 123, "magnetic_order": "none"}, "notes_on_the_results": {"notes": ["Part of Ge 4p lies far down, among the s bands, which pull its lower mark down to −14.2 eV, and can pull its centre too, which comes out at −6.55 eV, so neither is given as a value.", "Part of Bi 6p lies far down, among the s bands, which pull its lower mark down to −9.0 eV, so that isn't given as a value.", "Within 1.5 eV of the Fermi level the density of states, per eV and atom and averaged over about 0.1 eV, is highest (0.86) at −1.40 eV. It stays above half of that from −1.53 to −1.23 eV, which reaches beyond those 1.5 eV. Unaveraged, it is under 0.002, as in a gap or a very light band, from about −1.12 to −0.87 eV.", "The remaining notes are on the crystal's structure and ground state.", "The crystal's relaxation moved far from the starting structure.", "Started from a learned potential's guess instead, DFT relaxes the crystal into another form, with space group Pmn2_1 and 25.42 Å³ per atom, which is 17 meV per atom lower, and which the energy above the hull doesn't count."]}, "run_times": {"this_property": ["Our DFT code, r²SCAN+rVV10 single point with density of states (16 atoms, 144 k-points, 700-point k-mesh for the density of states): 2.9 min on 16 vCPUs (AMD EPYC)."]}}